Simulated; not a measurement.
{"formula": "MgHf2In3", "space_group": "Cmmm", "property": "surface energy and work function", "of": {"face": "(0 1 0)", "terminations": ["MgIn, with Hf at 2.23 Å beneath it as cut", "Hf, with In at 0.09 Å beneath it as cut"]}, "method": {"name": "r²SCAN on a slab", "program": "dft", "known_error": "In our r²SCAN tests, work functions were 0.2 eV too low on average and up to 0.7 (37 faces of 16 crystals), and five elements' mean surface energies within 21% of measurement; compounds' are untested."}, "notes": ["The surface stress is rough: in our test on one face of a metal, it went from 0.8 to 1.9 N/m with the mesh and the thickness.", "The cut breaks 10.7 Hf–In (3.06 Å), 10.7 In–In (3.22 Å), 10.7 Mg–Hf (3.16 Å) and 10.7 Mg–In (3.13 Å) bonds per nm², for the two new faces together.", "The slab's two sides differ, so its energy and stress are their means, and any pair of numbers is in the order of the terminations.", "The slab is bare and stoichiometric. A learned potential (PET-OMat) chose its cut and starting positions, from which r²SCAN relaxed it, with its middle held. A reconstruction may have been missed, and no other thickness was tried.", "The values leave out spin–orbit coupling."], "values": {"mean_surface_energy_J_per_m2": 1.15, "work_function_eV": [4.2, 3.94], "mean_tensile_surface_stress_averaged_over_directions_N_per_m": 2.4, "outer_atoms_move_out_from_slab_middle_A": [{"Mg": 0.15, "In": 0.12}, {"Hf": -0.08}]}, "structure": {"cell": {"a": 4.195, "b": 13.65, "c": 4.467}, "sites": [["Mg", "2a", 0, 0, 0], ["Hf", "4j", 0, 0.1633, 0.5], ["In", "2c", 0.5, 0, 0.5], ["In", "4i", 0, 0.3301, 0]], "relaxed_in": "r²SCAN", "starting_structure": "a guess, made by putting other elements into another crystal's structure, and relaxing or resizing it with learned potentials", "slab": {"atoms": 12, "thickness_A": 13.6, "surface_cell": {"a": 4.19, "b": 4.47, "gamma": 90.0}}}, "ground_state": {"method": "r²SCAN", "program": "dft", "energy_above_hull_meV_per_atom": 0, "magnetic_order": "none"}, "run_times": {"this_property": ["The learned potential PET-OMat, first guess at the structure, which DFT may not use (6 atoms): 10 s on 4 vCPUs (AMD EPYC).", "The learned potential PET-OMat, screening and relaxations of candidate slabs, 4 runs (at most 112 atoms): from 22 s (1 face) to 2.1 min (14 faces) on 16 vCPUs, summing to 3.8 min.", "r²SCAN relaxation in a fixed cell, 5 runs (cell with vacuum): from 13 s (12 atoms, 81 k-points, 4 steps) to 98 s (48 atoms, 27 k-points, 6 steps) on 16 vCPUs (AMD EPYC), summing to 4.8 min.", "r²SCAN single point, 10 runs: from 10 s (6 atoms, 1,690 k-points) to 2.3 min (48 atoms, 52 k-points, cell with vacuum) on 16 vCPUs, summing to 7.3 min.", "Together these used 4.2 vCPU-hours.", "These runs were for 5 cuts of its faces together."]}}